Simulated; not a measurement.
{"formula": "Ag2ZnBr4", "space_group": "I-42m", "property": "spin–orbit splittings at the band edges", "method": {"name": "r²SCAN with spin–orbit coupling", "program": "dft", "known_error": "In our tests on 11 semiconductors with no atom heavier than tellurium, r²SCAN's split-off energies were typically 5% under the measured ones (in Carrier and Wei, arXiv:cond-mat/0403409), while its gaps are usually too narrow, and its spin splittings have had only one test against measurement (Sakano et al., arXiv:1205.3005)."}, "notes": ["The bands, and so the gap, were made self-consistent with spin–orbit coupling, with no atom moved.", "The remaining notes are on the crystal's structure and ground state.", "r²SCAN+rVV10 puts Cu's and Ag's filled d levels too high, so such a compound's gap is typically 1 to 2 eV too narrow, and can close."], "structure": {"cell": {"a": 5.915, "c": 11.648}, "sites": [["Ag", "4d", 0, 0.5, 0.25], ["Zn", "2a", 0, 0, 0], ["Br", "8i", 0.2481, 0.2481, 0.1064]], "relaxed_in": "r²SCAN+rVV10", "starting_structure": "a calculated one, made by putting other elements into a structure from the Materials Project or the Crystallography Open Database and relaxing it with the learned potential PET-OMat"}, "values": {"r²SCAN_gap_without_the_coupling_eV": 2.39, "r²SCAN_gap_with_the_coupling_eV": 2.31, "valence_top_at": "Γ", "conduction_bottom_at": "Γ", "valence_spin_splitting_meV": 0, "valence_spin_splitting_coefficient_α_eV_Å": 0.12, "conduction_spin_splitting_meV": 0, "conduction_spin_splitting_coefficient_α_eV_Å": "under 0.05"}, "ground_state": {"method": "r²SCAN+rVV10", "program": "dft", "energy_above_hull_meV_per_atom": 43, "magnetic_order": "none"}, "notes_on_the_results": {"notes": ["Without the coupling, neither edge is a threefold level that lies clear of the other bands, so no split-off energy is given.", "Spins at the valence edge: the band's two branches lie within 1 meV of each other. Near Γ they part by 2αk, with a linear coefficient α of 0.12 eV Å across [0 0 1] and next to nothing along it. The two branches carry next to no spin.", "Spins at the conduction edge: the band's two branches lie within 1 meV of each other. Near Γ they have no splitting that is linear in k, or one with a coefficient under 0.05 eV Å. The fit gives about 0.011, which is too small to be resolved here.", "The remaining notes are on the crystal's structure and ground state.", "Another structure of this formula, one built by analogy with a form of Ag₂ZnI₄, in space group Pmn2_1, lies 9 meV per atom below the crystal."]}, "run_times": {"this_property": ["r²SCAN single point, 2 runs (7 atoms): 4 s (75 k-points) and 7 s (200 k-points) on 4 vCPUs (AMD EPYC).", "r²SCAN single point with band energies, 2 runs (7 atoms, 75 k-points): 7 s (bands at 3 k-points) and 11 s (bands at 49 k-points) on 4 vCPUs (AMD EPYC).", "r²SCAN+SOC single point with band energies (7 atoms, 75 k-points, with a search for the band edges over many further k-points): 12 s on 16 vCPUs (AMD EPYC).", "Together these used 5.1 vCPU-minutes."]}}